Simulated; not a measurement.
{"formula": "TiAgZn2", "space_group": "P4/mmm", "property": "Bader charges", "method": {"name": "r²SCAN, with Bader's analysis of the density", "program": "our DFT code", "known_error": "In our tests on over 100 crystals, our DFT code's and VASP's mean charges of an element differed by 0.01 e in the median, and by about 0.3 e at most, in perchlorates, where our DFT code's match a calculation with all the electrons."}, "notes": ["A Bader charge is not an oxidation state: in a salt it's usually smaller, and in an alloy it also counts how the atoms share the space.", "Our own script averages the atoms' charges, and gives any maximum of the density on a bond between two like atoms of a non-metal or metalloid to those atoms.", "Electrons between the atoms, as in an electride, count as an atom's unless the density has a maximum there.", "The remaining notes are on the crystal's structure and ground state.", "r²SCAN can give a metal moments that are too large, or that the real one lacks, and can choose the wrong order."], "caution": "The crystal's structure or ground state is in some doubt; see the notes after the results.", "values": {"mean_charges_e": {"Ti": 1.01, "Ag": -0.26, "Zn": -0.38}, "mean_basin_volumes_Å3": {"Ti": 12.3, "Ag": 17.4, "Zn": 16.1}}, "structure": {"cell": {"a": 2.85, "c": 7.624}, "sites": [["Ti", "1a", 0, 0, 0], ["Ag", "1b", 0, 0, 0.5], ["Zn", "2h", 0.5, 0.5, 0.2515]], "relaxed_in": "r²SCAN", "starting_structure": "a calculated one from the Alexandria database"}, "ground_state": {"method": "r²SCAN", "program": "our DFT code", "energy_above_hull_meV_per_atom": 63, "magnetic_order": "antiferromagnetic", "kind_of_order_is_decided_in_this_method": false}, "notes_on_the_results": {"notes": ["The remaining notes are on the crystal's structure and ground state.", "The magnetic order is undecided, since the lowest states are too close to rank with confidence."]}, "run_times": {"this_property": ["Our DFT code, r²SCAN single point with Bader charges, 2 runs (16 atoms, 1,156 k-points, spin-polarised): 97 s to 4.8 min each on 16 vCPUs (AMD EPYC)."]}}